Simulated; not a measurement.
{"formula": "LiCrGeO4", "space_group": "Imma", "property": "band gap", "method": {"name": "HSE06, without phonons or spin–orbit coupling", "program": "dft", "known_error": "In our tests on 44 magnetic insulators of 3d metals, HSE06 missed the measured gap, mostly an edge of absorption, by 0.7 eV on average, and was usually too wide."}, "notes": ["Excitations within a partly filled d shell can absorb light far below this gap.", "Coordinates of k are in the reciprocal axes of the conventional cell.", "The remaining notes are on the crystal's structure and ground state.", "r²SCAN+U can choose the wrong magnetic order, or give one to a crystal that really has none."], "values": {"band_gap_eV": 4.5, "gap_type": "indirect", "valence_top_at": "zone-boundary point k = (0.5, 0.5, 0)", "conduction_bottom_at": "Γ", "least_direct_gap_eV": 4.97, "least_direct_gap_at": "Γ", "sizes_of_the_largest_moments_within_atomic_spheres_μB": {"Cr": 2.46}}, "structure": {"cell": {"a": 5.756, "b": 5.838, "c": 8.253}, "sites": [["Li", "4e", 0, 0.25, 0.6182], ["Cr", "4a", 0, 0, 0], ["Ge", "4c", 0.25, 0.25, 0.25], ["O", "8h", 0, 0.0295, 0.242], ["O", "8i", 0.2321, 0.25, 0.0231]], "relaxed_in": "r²SCAN+U (U = 1 eV on Cr)", "starting_structure": "a calculated one, made by putting other elements into a structure from the Materials Project or the Crystallography Open Database and relaxing it with the learned potential PET-OMat"}, "ground_state": {"method": "r²SCAN+U", "program": "dft", "energy_above_hull_meV_per_atom": 0, "band_gap_eV": 3.18, "magnetic_order": "antiferromagnetic"}, "run_times": {"this_property": ["HSE06 single point with band energies (14 atoms, 48 k-points, bands at 5 k-points, spin-polarised): 22 s on 16 vCPUs (AMD EPYC)."]}}